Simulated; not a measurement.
{"formula": "GaSnO(BO3)", "space_group": "Pnma", "property": "Seebeck coefficient against doping and temperature", "of": {"carriers": "electrons"}, "method": {"name": "Boltzmann equation at a constant relaxation time, on r²SCAN's bands with spin–orbit coupling", "program": "The DFT code and BoltzTraP2 26.3.1", "known_error": "In our only tests with gaps over 1 eV in r²SCAN, on three oxides and TiCoSb, whose gaps reach 2.2 eV, it fell short of all 14 measured coefficients, typically by a third."}, "notes": ["BoltzTraP2 interpolated the bands from 418 k-points that symmetry leaves distinct, and misses further points near the edges by about 1 meV.", "Each mass is that of one parabolic band with as many electrons and the same conductivity or Seebeck coefficient.", "The values without an axis are for grains of all orientations side by side.", "While one sign of carrier conducts, the coefficient depends on how the relaxation time changes with energy, and not on its length. The second set of values has scattering in proportion to the density of states, which in doped crystals missed measurements by more, nearly always falling short, and sometimes had the wrong sign.", "The highest power factor is sought among the dopings of 10¹⁷ to 10²¹ per cm³ that give the coefficient the carriers' own sign, and leave the Fermi level within 0.5 eV of the gap.", "Doping only moves the Fermi level in the static crystal's bands, which is crude at 10²¹ per cm³. Phonon drag and polarons are left out, and whether the crystal can be so doped or so heated isn't calculated.", "The remaining notes are on the crystal's structure and ground state.", "The gap in r²SCAN is typically 20 to 30% too narrow, by our tests."], "values": {"net_doping_per_cm3": [1e+18, 1e+19, 1e+20, 1e+21], "seebeck_coefficient_microvolt_per_K": {"300 K": [-677, -479, -281, -91], "600 K": [-733, -535, -336, -139], "900 K": [-762, -564, -365, -166]}, "seebeck_coefficient_with_scattering_by_density_of_states_microvolt_per_K": {"300 K": [-662, -463, -267, -85], "600 K": [-727, -529, -331, -138], "900 K": [-764, -565, -367, -171]}, "seebeck_coefficient_by_axis_microvolt_per_K": {"a": {"300 K": [-696, -497, -299, -106], "600 K": [-752, -554, -355, -156], "900 K": [-778, -580, -381, -180]}, "b": {"300 K": [-680, -481, -284, -93], "600 K": [-734, -536, -337, -138], "900 K": [-762, -563, -364, -164]}, "c": {"300 K": [-666, -468, -270, -80], "600 K": [-724, -526, -328, -133], "900 K": [-758, -560, -362, -166]}}, "conductivity_over_relaxation_time_1e18_per_ohm_m_s": {"300 K": [0.032, 0.32, 3.1, 29], "600 K": [0.028, 0.28, 2.8, 26], "900 K": [0.025, 0.25, 2.5, 23]}, "conductivity_over_relaxation_time_by_axis_1e18_per_ohm_m_s": {"a": {"300 K": [0.0078, 0.078, 0.78, 8.2], "600 K": [0.008, 0.08, 0.8, 8.0], "900 K": [0.0078, 0.078, 0.78, 7.7]}, "b": {"300 K": [0.059, 0.59, 5.9, 55], "600 K": [0.053, 0.53, 5.3, 49], "900 K": [0.048, 0.48, 4.8, 44]}, "c": {"300 K": [0.028, 0.28, 2.7, 22], "600 K": [0.023, 0.23, 2.2, 20], "900 K": [0.02, 0.2, 1.9, 18]}}, "fermi_level_above_the_conduction_band_bottom_eV": {"300 K": [-0.15, -0.09, -0.03, 0.07], "600 K": [-0.34, -0.22, -0.1, 0.05], "900 K": [-0.55, -0.37, -0.19, 0.02]}, "conductivity_mass_in_electron_masses": {"300 K": [0.89, 0.89, 0.9, 0.99], "600 K": [1.0, 1.0, 1.0, 1.1], "900 K": [1.1, 1.1, 1.1, 1.2]}, "seebeck_mass_in_electron_masses": {"300 K": [4.1, 4.1, 4.0, 3.2], "600 K": [3.2, 3.2, 3.2, 2.7], "900 K": [2.7, 2.7, 2.6, 2.4]}, "highest_power_factor_over_relaxation_time_1e10_W_per_m_K2_s": {"300 K": 33, "600 K": 53, "900 K": 65}, "doping_at_that_power_factor_per_cm3": {"300 K": 4e+20, "600 K": 6e+20, "900 K": 8e+20}, "seebeck_coefficient_at_that_power_factor_microvolt_per_K": {"300 K": -173, "600 K": -181, "900 K": -186}, "gap_of_these_bands_eV": 3.41}, "structure": {"cell": {"a": 7.317, "b": 5.842, "c": 7.918}, "sites": [["Ga", "4a", 0, 0, 0], ["Sn", "4c", 0.0953, 0.25, 0.3589], ["B", "4c", 0.278, 0.25, 0.7699], ["O", "4c", 0.1655, 0.25, 0.908], ["O", "4c", 0.4018, 0.25, 0.3738], ["O", "8d", 0.1637, 0.5456, 0.2001]], "relaxed_in": "r²SCAN", "starting_structure": "a guess, made by putting other elements into another crystal's structure, and relaxing or resizing it with learned potentials"}, "ground_state": {"method": "r²SCAN", "program": "dft", "energy_above_hull_meV_per_atom": 0, "magnetic_order": "none"}, "notes_on_the_results": {"notes": ["The bands have a gap of 3.41 eV, against a gap of 3.43 eV without spin–orbit coupling.", "Within 0.3 eV of their bottom, the conduction bands have minima at a point near k = (0, 0.2, 0.25) (2 valleys) and at a point near k = (0.5, 0.23, 0.5) (2 valleys, 0.02 eV higher). Here k is in the reciprocal axes of the conventional cell. Valleys with a barrier of under 15 meV between them count as one."]}, "run_times": {"this_property": ["r²SCAN+SOC single point with band energies, 4 runs (28 atoms, 36 k-points): from 63 s (bands at 30 k-points) to 3.0 min (bands at 130 k-points) on 16 vCPUs (Intel Xeon), summing to 9.4 min.", "BoltzTraP2, band interpolation and Boltzmann transport (28 atoms, 8 bands, 418 irreducible k-points): 5 s on 4 vCPUs (AMD EPYC).", "BoltzTraP2, band interpolation and search for valleys (28 atoms, 8 bands, 418 irreducible k-points): 3 s on 4 vCPUs (AMD EPYC).", "Together these used 2.5 vCPU-hours."]}}